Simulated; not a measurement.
{"formula": "MgGa2", "space_group": "P6/mmm", "property": "orbital make-up of the electronic states", "method": {"name": "r²SCAN, with Löwdin's projections of the states", "program": "our DFT code", "known_error": "In our tests on 61 crystals, our DFT code and VASP agreed within 0.05 eV on a centre and 1 point on a share nine times in ten, but another choice of orbitals often changes a share by 10 to 60% of itself, and typically moves a centre by 0.1 eV, or by 0.3 for an early metal's d and 0.7 for a metal's p."}, "notes": ["Our DFT code projects the states on free atoms' orbitals, made orthogonal by Löwdin's method, and our own script averages over energy, so counts and shares are approximate.", "A shell's centre is the mean energy of the middle 80% of its filled states, over all its element's atoms, and its marks are the means around their 10% and 90% points. Its count includes its share of the bonds, so a formally empty shell has one too.", "Energies are from the Fermi level, and states are counted down to −17 eV. A shell may have gaps between its marks, so its centre is a mean and needn't be a level. Weight in a distant band can pull a mark far out, and the centre too.", "Densities of states are of both spins, and are converged to about 5%, except beside narrow peaks and in dips. Those at the Fermi level are averaged over about 0.1 eV, so beside a steep edge they take in its tail.", "The rest of the states lies in shells that aren't named, such as most elements' outer s, or in no orbital, as between the atoms. Most metals' empty p shells aren't projected on, so their neighbours' counts and shares take in part of that weight."], "values": {"filled_shells": {"Ga 4s": {"electrons_per_atom": 1.2, "centre_eV": -6.21, "lower_mark_eV": -9.9, "upper_mark_eV": -1.2}, "Ga 4p": {"electrons_per_atom": 2.4, "centre_eV": -3.79, "lower_mark_eV": -8.4, "upper_mark_eV": -0.7}}, "states_at_the_fermi_level_per_eV_per_atom": 0.31, "mean_states_per_eV_per_atom_in_ranges_from_the_fermi_level": {"−1.5 to 0 eV": 0.34, "−0.3 to 0 eV": 0.31, "0 to 0.3 eV": 0.31, "0 to 1.5 eV": 0.35}, "shares_at_the_fermi_level_percent": {"Ga 4p": 67, "Ga 4s": 20, "the rest": 13}, "states_at_the_fermi_level_per_eV_per_atom_of_its_element": {"Ga 4s": 0.094, "Ga 4p": 0.31}}, "structure": {"cell": {"a": 4.535, "c": 3.04}, "sites": [["Mg", "1a", 0, 0, 0], ["Ga", "2d", "1/3", "2/3", 0.5]], "relaxed_in": "r²SCAN", "starting_structure": "a guess, made by putting other elements into another crystal's structure, and relaxing or resizing it with learned potentials"}, "ground_state": {"method": "r²SCAN", "program": "our DFT code", "energy_above_hull_meV_per_atom": 62, "magnetic_order": "none"}, "notes_on_the_results": {"notes": ["Within 1.5 eV of the Fermi level the density of states, per eV and atom and averaged over about 0.1 eV, is highest (0.39) at +1.25 eV. Within 1.5 eV of the Fermi level it is lowest (0.30) at +0.05 eV.", "The remaining notes are on the crystal's structure and ground state.", "The crystal lies 62 meV per atom above another structure of this formula, a measured one (COD 1523559) in space group P6_3/mmc."]}, "run_times": {"this_property": ["Our DFT code, r²SCAN single point with density of states (3 atoms, 972 k-points, 6,358-point k-mesh for the density of states): 20 s on 4 vCPUs (Intel Xeon)."]}}